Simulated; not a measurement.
{"series": "On the (111) face of a fluorite difluoride, a metal atom takes 1 H in exchange for the surface's halide", "what_changes": "the compound", "about": "These values are gathered from the members' own records, and the series may have further members that aren't given here. A pair of members is compared in the methods that have both. The methods disagree on it if two put it in opposite orders, each by more than any stated margin, and it's otherwise too close to tell if one is within that margin. Signs are counted likewise. A percentage is null where the mean size is within the margin. Agreement between methods doesn't show that they're right.", "quantities": [{"quantity": "the energy to take up the last ligand from its acid, in eV", "methods_and_checks": ["A model of a step in thermal atomic layer etching. Materials and reagents are varied systematically, so this pair needn't be a known or workable etch. Each value is the energy of its equation's right side less the left, so a large positive one is a very unfavourable step. What isn't in square brackets is a gas. Each gas is the one written molecule, though some would condense or form dimers, as those of Al and Ga do strongly. Plane-wave PAW DFT, with no zero-point terms. Learned potentials proposed the structures, r²SCAN+rVV10 converged them, and any other method is a single point on those. RPBE has no dispersion term, so can put a state that dispersion binds, as it does a large adsorbed molecule, far too high. This sort missed our check against the temperatures at which chlorosilanes and TiCl₄ begin to etch fluoride powders, which tests only an order. Over 17 cases, the energy of an atom's whole removal from one flat face in r²SCAN+rVV10 put 28 of 38 like pairs (74%) in the measured order, where the mark was 75% and chance gives 50%. Those cases rest on seven slabs, and no other ligand or sort of surface was tested. With two or more ligands on the atom, one search alone can miss a far lower form. "], "members": [{"member": "BaF₂", "note": "[surface] + H₂ → [Ba with 1 H] + HF.", "r²SCAN+rVV10": 2.51, "HSE06-D3(BJ)": 2.29, "rev-vdW-DF2": 2.45, "RPBE": 2.31, "ωB97M-V": 2.38}, {"member": "CaF₂", "note": "[surface] + H₂ → [Ca with 1 H] + HF.", "r²SCAN+rVV10": 2.54, "HSE06-D3(BJ)": 2.32, "rev-vdW-DF2": 2.46, "RPBE": 2.31, "ωB97M-V": 2.42}, {"member": "CdF₂", "note": "[surface] + H₂ → [Cd with 1 H] + HF. By a learned potential, the surface with 1 H on its Cd atom and 1 F fewer is metastable by about 3.0 eV.", "r²SCAN+rVV10": 1.49, "HSE06-D3(BJ)": 1.22, "rev-vdW-DF2": 1.24, "RPBE": 1.1, "ωB97M-V": 1.44}, {"member": "PbF₂", "note": "[surface] + H₂ → [Pb with 1 H] + HF. With 1 H, 1 H lies under the surface, and no way there was calculated. So that state's energy isn't that of binding on top. With 1 H, 1 of the surface's own F has gone to a new site, and that state's energy includes this, on which the methods can differ much. With a first anionic ligand this site rebuilds locally, which in three cases gained only 0.1 to 0.2 eV in r²SCAN+rVV10. The other methods probably differ mostly over that, and not over the exchange. The vacancy rebuilds likewise. The whole face can rebuild to a lower form. Its own record lists a doubt.", "r²SCAN+rVV10": 1.54, "HSE06-D3(BJ)": 1.59, "rev-vdW-DF2": 2.02, "RPBE": 2.36, "ωB97M-V": 1.53}, {"member": "SrF₂", "note": "[surface] + H₂ → [Sr with 1 H] + HF.", "r²SCAN+rVV10": 2.52, "HSE06-D3(BJ)": 2.3, "rev-vdW-DF2": 2.44, "RPBE": 2.3, "ωB97M-V": 2.39}], "agreement": {"margin": 0.03, "all methods but RPBE": {"on_each_member's_sign": {"agree": 5, "disagree": 0}, "on_each_pair's_order": {"agree": 7, "disagree": 0, "too_close_to_tell": 3}}, "all methods": {"on_each_member's_sign": {"agree": 5, "disagree": 0}, "on_each_pair's_order": {"agree": 4, "disagree": 3, "too_close_to_tell": 3}}, "HSE06-D3(BJ) against r²SCAN+rVV10": {"on_each_member's_sign": {"agree": 5, "disagree": 0}, "on_each_pair's_order": {"agree": 7, "disagree": 0, "too_close_to_tell": 3}, "mean_difference": -0.176, "mean_absolute_difference_as_percent_of_the_mean_size": 9.2, "mean_absolute_difference_in_changes_between_members_as_percent_of_their_mean_size": 20.8}, "rev-vdW-DF2 against r²SCAN+rVV10": {"on_each_member's_sign": {"agree": 5, "disagree": 0}, "on_each_pair's_order": {"agree": 7, "disagree": 0, "too_close_to_tell": 3}, "mean_difference": 0.002, "mean_absolute_difference_as_percent_of_the_mean_size": 9.0, "mean_absolute_difference_in_changes_between_members_as_percent_of_their_mean_size": 48.1}, "ωB97M-V against r²SCAN+rVV10": {"on_each_member's_sign": {"agree": 5, "disagree": 0}, "on_each_pair's_order": {"agree": 7, "disagree": 0, "too_close_to_tell": 3}, "mean_difference": -0.088, "mean_absolute_difference_as_percent_of_the_mean_size": 4.2, "mean_absolute_difference_in_changes_between_members_as_percent_of_their_mean_size": 10.4}, "RPBE against r²SCAN+rVV10": {"on_each_member's_sign": {"agree": 5, "disagree": 0}, "on_each_pair's_order": {"agree": 4, "disagree": 3, "too_close_to_tell": 3}, "mean_difference": -0.044, "mean_absolute_difference_as_percent_of_the_mean_size": 17.5, "mean_absolute_difference_in_changes_between_members_as_percent_of_their_mean_size": 79.5}}}, {"quantity": "the energy for the atom to leave with its ligands, in eV", "methods_and_checks": ["A model of a step in thermal atomic layer etching. Materials and reagents are varied systematically, so this pair needn't be a known or workable etch. Each value is the energy of its equation's right side less the left, so a large positive one is a very unfavourable step. What isn't in square brackets is a gas. Each gas is the one written molecule, though some would condense or form dimers, as those of Al and Ga do strongly. Plane-wave PAW DFT, with no zero-point terms. Learned potentials proposed the structures, r²SCAN+rVV10 converged them, and any other method is a single point on those. RPBE has no dispersion term, so can put a state that dispersion binds, as it does a large adsorbed molecule, far too high. This sort missed our check against the temperatures at which chlorosilanes and TiCl₄ begin to etch fluoride powders, which tests only an order. Over 17 cases, the energy of an atom's whole removal from one flat face in r²SCAN+rVV10 put 28 of 38 like pairs (74%) in the measured order, where the mark was 75% and chance gives 50%. Those cases rest on seven slabs, and no other ligand or sort of surface was tested. With two or more ligands on the atom, one search alone can miss a far lower form. "], "members": [{"member": "BaF₂", "note": "[Ba with 1 H] → [vacancy] + BaHF.", "r²SCAN+rVV10": 5.87, "HSE06-D3(BJ)": 5.8, "rev-vdW-DF2": 5.41, "RPBE": 4.26, "ωB97M-V": 6.08}, {"member": "CaF₂", "note": "[Ca with 1 H] → [vacancy] + CaHF.", "r²SCAN+rVV10": 6.3, "HSE06-D3(BJ)": 6.23, "rev-vdW-DF2": 5.7, "RPBE": 4.6, "ωB97M-V": 6.35}, {"member": "CdF₂", "note": "[Cd with 1 H] → [vacancy] + CdHF. By a learned potential, the surface with 1 H on its Cd atom and 1 F fewer is metastable by about 3.0 eV.", "r²SCAN+rVV10": 3.25, "HSE06-D3(BJ)": 2.81, "rev-vdW-DF2": 2.47, "RPBE": 1.24, "ωB97M-V": 3.17}, {"member": "PbF₂", "note": "[Pb with 1 H] → [vacancy] + PbHF. With 1 H, 1 H lies under the surface, and no way there was calculated. So that state's energy isn't that of binding on top. With 1 H, 1 of the surface's own F has gone to a new site, and that state's energy includes this, on which the methods can differ much. With a first anionic ligand this site rebuilds locally, which in three cases gained only 0.1 to 0.2 eV in r²SCAN+rVV10. The other methods probably differ mostly over that, and not over the exchange. The vacancy rebuilds likewise. The whole face can rebuild to a lower form. Its own record lists a doubt.", "r²SCAN+rVV10": 2.56, "HSE06-D3(BJ)": 2.66, "rev-vdW-DF2": 2.55, "RPBE": 1.76, "ωB97M-V": 2.48}, {"member": "SrF₂", "note": "[Sr with 1 H] → [vacancy] + SrHF.", "r²SCAN+rVV10": 6.55, "HSE06-D3(BJ)": 6.45, "rev-vdW-DF2": 5.99, "RPBE": 4.89, "ωB97M-V": 6.61}], "agreement": {"margin": 0.03, "all methods but RPBE": {"on_each_member's_sign": {"agree": 5, "disagree": 0}, "on_each_pair's_order": {"agree": 9, "disagree": 1}}, "all methods": {"on_each_member's_sign": {"agree": 5, "disagree": 0}, "on_each_pair's_order": {"agree": 9, "disagree": 1}}, "HSE06-D3(BJ) against r²SCAN+rVV10": {"on_each_member's_sign": {"agree": 5, "disagree": 0}, "on_each_pair's_order": {"agree": 10, "disagree": 0}, "mean_difference": -0.116, "mean_absolute_difference_as_percent_of_the_mean_size": 3.2, "mean_absolute_difference_in_changes_between_members_as_percent_of_their_mean_size": 10.1}, "rev-vdW-DF2 against r²SCAN+rVV10": {"on_each_member's_sign": {"agree": 5, "disagree": 0}, "on_each_pair's_order": {"agree": 9, "disagree": 1}, "mean_difference": -0.482, "mean_absolute_difference_as_percent_of_the_mean_size": 9.8, "mean_absolute_difference_in_changes_between_members_as_percent_of_their_mean_size": 15.2}, "ωB97M-V against r²SCAN+rVV10": {"on_each_member's_sign": {"agree": 5, "disagree": 0}, "on_each_pair's_order": {"agree": 10, "disagree": 0}, "mean_difference": 0.032, "mean_absolute_difference_as_percent_of_the_mean_size": 2.0, "mean_absolute_difference_in_changes_between_members_as_percent_of_their_mean_size": 6.5}, "RPBE against r²SCAN+rVV10": {"on_each_member's_sign": {"agree": 5, "disagree": 0}, "on_each_pair's_order": {"agree": 9, "disagree": 1}, "mean_difference": -1.56, "mean_absolute_difference_as_percent_of_the_mean_size": 31.7, "mean_absolute_difference_in_changes_between_members_as_percent_of_their_mean_size": 22.8}}}, {"quantity": "the energy of the whole removal from this site, in eV", "methods_and_checks": ["A model of a step in thermal atomic layer etching. Materials and reagents are varied systematically, so this pair needn't be a known or workable etch. Each value is the energy of its equation's right side less the left, so a large positive one is a very unfavourable step. What isn't in square brackets is a gas. Each gas is the one written molecule, though some would condense or form dimers, as those of Al and Ga do strongly. Plane-wave PAW DFT, with no zero-point terms. Learned potentials proposed the structures, r²SCAN+rVV10 converged them, and any other method is a single point on those. RPBE has no dispersion term, so can put a state that dispersion binds, as it does a large adsorbed molecule, far too high. This sort missed our check against the temperatures at which chlorosilanes and TiCl₄ begin to etch fluoride powders, which tests only an order. Over 17 cases, the energy of an atom's whole removal from one flat face in r²SCAN+rVV10 put 28 of 38 like pairs (74%) in the measured order, where the mark was 75% and chance gives 50%. Those cases rest on seven slabs, and no other ligand or sort of surface was tested. With two or more ligands on the atom, one search alone can miss a far lower form. "], "members": [{"member": "BaF₂", "note": "[surface] + H₂ → [vacancy] + BaHF + HF.", "r²SCAN+rVV10": 8.38, "HSE06-D3(BJ)": 8.09, "rev-vdW-DF2": 7.86, "RPBE": 6.57, "ωB97M-V": 8.46}, {"member": "CaF₂", "note": "[surface] + H₂ → [vacancy] + CaHF + HF.", "r²SCAN+rVV10": 8.83, "HSE06-D3(BJ)": 8.55, "rev-vdW-DF2": 8.15, "RPBE": 6.9, "ωB97M-V": 8.76}, {"member": "CdF₂", "note": "[surface] + H₂ → [vacancy] + CdHF + HF.", "r²SCAN+rVV10": 4.74, "HSE06-D3(BJ)": 4.03, "rev-vdW-DF2": 3.72, "RPBE": 2.34, "ωB97M-V": 4.61}, {"member": "PbF₂", "note": "[surface] + H₂ → [vacancy] + PbHF + HF. With a first anionic ligand this site rebuilds locally, which in three cases gained only 0.1 to 0.2 eV in r²SCAN+rVV10. The other methods probably differ mostly over that, and not over the exchange. The vacancy rebuilds likewise. The whole face can rebuild to a lower form. Its own record lists a doubt.", "r²SCAN+rVV10": 4.1, "HSE06-D3(BJ)": 4.25, "rev-vdW-DF2": 4.57, "RPBE": 4.12, "ωB97M-V": 4.0}, {"member": "SrF₂", "note": "[surface] + H₂ → [vacancy] + SrHF + HF.", "r²SCAN+rVV10": 9.07, "HSE06-D3(BJ)": 8.75, "rev-vdW-DF2": 8.43, "RPBE": 7.19, "ωB97M-V": 9.0}], "agreement": {"margin": 0.03, "all methods but RPBE": {"on_each_member's_sign": {"agree": 5, "disagree": 0}, "on_each_pair's_order": {"agree": 9, "disagree": 1}}, "all methods": {"on_each_member's_sign": {"agree": 5, "disagree": 0}, "on_each_pair's_order": {"agree": 9, "disagree": 1}}, "HSE06-D3(BJ) against r²SCAN+rVV10": {"on_each_member's_sign": {"agree": 5, "disagree": 0}, "on_each_pair's_order": {"agree": 9, "disagree": 1}, "mean_difference": -0.29, "mean_absolute_difference_as_percent_of_the_mean_size": 5.0, "mean_absolute_difference_in_changes_between_members_as_percent_of_their_mean_size": 12.5}, "rev-vdW-DF2 against r²SCAN+rVV10": {"on_each_member's_sign": {"agree": 5, "disagree": 0}, "on_each_pair's_order": {"agree": 9, "disagree": 1}, "mean_difference": -0.478, "mean_absolute_difference_as_percent_of_the_mean_size": 9.5, "mean_absolute_difference_in_changes_between_members_as_percent_of_their_mean_size": 22.4}, "ωB97M-V against r²SCAN+rVV10": {"on_each_member's_sign": {"agree": 5, "disagree": 0}, "on_each_pair's_order": {"agree": 10, "disagree": 0}, "mean_difference": -0.058, "mean_absolute_difference_as_percent_of_the_mean_size": 1.3, "mean_absolute_difference_in_changes_between_members_as_percent_of_their_mean_size": 3.2}, "RPBE against r²SCAN+rVV10": {"on_each_member's_sign": {"agree": 5, "disagree": 0}, "on_each_pair's_order": {"agree": 9, "disagree": 1}, "mean_difference": -1.6, "mean_absolute_difference_as_percent_of_the_mean_size": 22.9, "mean_absolute_difference_in_changes_between_members_as_percent_of_their_mean_size": 35.4}}}, {"quantity": "the energy of the whole removal from the bulk crystal, in eV", "methods_and_checks": ["A model of a step in thermal atomic layer etching. Materials and reagents are varied systematically, so this pair needn't be a known or workable etch. Each value is the energy of its equation's right side less the left, so a large positive one is a very unfavourable step. What isn't in square brackets is a gas. Each gas is the one written molecule, though some would condense or form dimers, as those of Al and Ga do strongly. Plane-wave PAW DFT, with no zero-point terms. Learned potentials proposed the structures, r²SCAN+rVV10 converged them, and any other method is a single point on those. RPBE has no dispersion term, so can put a state that dispersion binds, as it does a large adsorbed molecule, far too high. This sort missed our check against the temperatures at which chlorosilanes and TiCl₄ begin to etch fluoride powders, which tests only an order. Over 17 cases, the energy of an atom's whole removal from one flat face in r²SCAN+rVV10 put 28 of 38 like pairs (74%) in the measured order, where the mark was 75% and chance gives 50%. Those cases rest on seven slabs, and no other ligand or sort of surface was tested. With two or more ligands on the atom, one search alone can miss a far lower form. "], "members": [{"member": "BaF₂", "note": "[Ba's share of the crystal] + H₂ → BaHF + HF.", "r²SCAN+rVV10": 6.44, "HSE06-D3(BJ)": 6.24, "rev-vdW-DF2": 6.04, "RPBE": 5.06, "ωB97M-V": 6.42}, {"member": "CaF₂", "note": "[Ca's share of the crystal] + H₂ → CaHF + HF.", "r²SCAN+rVV10": 6.9, "HSE06-D3(BJ)": 6.67, "rev-vdW-DF2": 6.36, "RPBE": 5.35, "ωB97M-V": 6.7}, {"member": "CdF₂", "note": "[Cd's share of the crystal] + H₂ → CdHF + HF.", "r²SCAN+rVV10": 3.27, "HSE06-D3(BJ)": 2.76, "rev-vdW-DF2": 2.46, "RPBE": 1.43, "ωB97M-V": 3.1}, {"member": "PbF₂", "note": "[Pb's share of the crystal] + H₂ → PbHF + HF. Its own record lists a doubt.", "r²SCAN+rVV10": 3.83, "HSE06-D3(BJ)": 3.51, "rev-vdW-DF2": 3.54, "RPBE": 2.59, "ωB97M-V": 3.63}, {"member": "SrF₂", "note": "[Sr's share of the crystal] + H₂ → SrHF + HF.", "r²SCAN+rVV10": 6.91, "HSE06-D3(BJ)": 6.68, "rev-vdW-DF2": 6.41, "RPBE": 5.43, "ωB97M-V": 6.76}], "agreement": {"margin": 0.03, "all methods but RPBE": {"on_each_member's_sign": {"agree": 5, "disagree": 0}, "on_each_pair's_order": {"agree": 9, "disagree": 0, "too_close_to_tell": 1}}, "all methods": {"on_each_member's_sign": {"agree": 5, "disagree": 0}, "on_each_pair's_order": {"agree": 9, "disagree": 0, "too_close_to_tell": 1}}, "HSE06-D3(BJ) against r²SCAN+rVV10": {"on_each_member's_sign": {"agree": 5, "disagree": 0}, "on_each_pair's_order": {"agree": 9, "disagree": 0, "too_close_to_tell": 1}, "mean_difference": -0.298, "mean_absolute_difference_as_percent_of_the_mean_size": 5.4, "mean_absolute_difference_in_changes_between_members_as_percent_of_their_mean_size": 6.9}, "rev-vdW-DF2 against r²SCAN+rVV10": {"on_each_member's_sign": {"agree": 5, "disagree": 0}, "on_each_pair's_order": {"agree": 9, "disagree": 0, "too_close_to_tell": 1}, "mean_difference": -0.508, "mean_absolute_difference_as_percent_of_the_mean_size": 9.3, "mean_absolute_difference_in_changes_between_members_as_percent_of_their_mean_size": 11.4}, "ωB97M-V against r²SCAN+rVV10": {"on_each_member's_sign": {"agree": 5, "disagree": 0}, "on_each_pair's_order": {"agree": 9, "disagree": 0, "too_close_to_tell": 1}, "mean_difference": -0.148, "mean_absolute_difference_as_percent_of_the_mean_size": 2.7, "mean_absolute_difference_in_changes_between_members_as_percent_of_their_mean_size": 4.0}, "RPBE against r²SCAN+rVV10": {"on_each_member's_sign": {"agree": 5, "disagree": 0}, "on_each_pair's_order": {"agree": 9, "disagree": 0, "too_close_to_tell": 1}, "mean_difference": -1.5, "mean_absolute_difference_as_percent_of_the_mean_size": 27.4, "mean_absolute_difference_in_changes_between_members_as_percent_of_their_mean_size": 13.2}}}, {"quantity": "the energy to take up the last ligand from another reagent, in eV", "methods_and_checks": ["A model of a step in thermal atomic layer etching. Materials and reagents are varied systematically, so this pair needn't be a known or workable etch. Each value is the energy of its equation's right side less the left, so a large positive one is a very unfavourable step. What isn't in square brackets is a gas. Each gas is the one written molecule, though some would condense or form dimers, as those of Al and Ga do strongly. Plane-wave PAW DFT, with no zero-point terms. Learned potentials proposed the structures, r²SCAN+rVV10 converged them, and any other method is a single point on those. RPBE has no dispersion term, so can put a state that dispersion binds, as it does a large adsorbed molecule, far too high. This sort missed our check against the temperatures at which chlorosilanes and TiCl₄ begin to etch fluoride powders, which tests only an order. Over 17 cases, the energy of an atom's whole removal from one flat face in r²SCAN+rVV10 put 28 of 38 like pairs (74%) in the measured order, where the mark was 75% and chance gives 50%. Those cases rest on seven slabs, and no other ligand or sort of surface was tested. With two or more ligands on the atom, one search alone can miss a far lower form. "], "members": [{"member": "BaF₂", "note": "[surface] + SiH₄ → [Ba with 1 H] + SiH₃F.", "r²SCAN+rVV10": 1.35, "HSE06-D3(BJ)": 1.29, "rev-vdW-DF2": 1.35, "RPBE": 1.34, "ωB97M-V": 1.28}, {"member": "CaF₂", "note": "[surface] + SiH₄ → [Ca with 1 H] + SiH₃F.", "r²SCAN+rVV10": 1.38, "HSE06-D3(BJ)": 1.32, "rev-vdW-DF2": 1.36, "RPBE": 1.33, "ωB97M-V": 1.31}, {"member": "CdF₂", "note": "[surface] + SiH₄ → [Cd with 1 H] + SiH₃F. By a learned potential, the surface with 1 H on its Cd atom and 1 F fewer is metastable by about 3.0 eV.", "r²SCAN+rVV10": 0.33, "HSE06-D3(BJ)": 0.22, "rev-vdW-DF2": 0.14, "RPBE": 0.13, "ωB97M-V": 0.34}, {"member": "PbF₂", "note": "No reliable value was found."}, {"member": "SrF₂", "note": "[surface] + SiH₄ → [Sr with 1 H] + SiH₃F.", "r²SCAN+rVV10": 1.36, "HSE06-D3(BJ)": 1.3, "rev-vdW-DF2": 1.34, "RPBE": 1.33, "ωB97M-V": 1.29}], "agreement": {"margin": 0.03, "all methods but RPBE": {"on_each_member's_sign": {"agree": 4, "disagree": 0}, "on_each_pair's_order": {"agree": 3, "disagree": 0, "too_close_to_tell": 3}}, "all methods": {"on_each_member's_sign": {"agree": 4, "disagree": 0}, "on_each_pair's_order": {"agree": 3, "disagree": 0, "too_close_to_tell": 3}}, "HSE06-D3(BJ) against r²SCAN+rVV10": {"on_each_member's_sign": {"agree": 4, "disagree": 0}, "on_each_pair's_order": {"agree": 3, "disagree": 0, "too_close_to_tell": 3}, "mean_difference": -0.0725, "mean_absolute_difference_as_percent_of_the_mean_size": 6.6, "mean_absolute_difference_in_changes_between_members_as_percent_of_their_mean_size": 4.7}, "rev-vdW-DF2 against r²SCAN+rVV10": {"on_each_member's_sign": {"agree": 4, "disagree": 0}, "on_each_pair's_order": {"agree": 3, "disagree": 0, "too_close_to_tell": 3}, "mean_difference": -0.0575, "mean_absolute_difference_as_percent_of_the_mean_size": 5.2, "mean_absolute_difference_in_changes_between_members_as_percent_of_their_mean_size": 18.0}, "ωB97M-V against r²SCAN+rVV10": {"on_each_member's_sign": {"agree": 4, "disagree": 0}, "on_each_pair's_order": {"agree": 3, "disagree": 0, "too_close_to_tell": 3}, "mean_difference": -0.05, "mean_absolute_difference_as_percent_of_the_mean_size": 5.0, "mean_absolute_difference_in_changes_between_members_as_percent_of_their_mean_size": 7.6}, "RPBE against r²SCAN+rVV10": {"on_each_member's_sign": {"agree": 4, "disagree": 0}, "on_each_pair's_order": {"agree": 3, "disagree": 0, "too_close_to_tell": 3}, "mean_difference": -0.0725, "mean_absolute_difference_as_percent_of_the_mean_size": 6.6, "mean_absolute_difference_in_changes_between_members_as_percent_of_their_mean_size": 18.7}}}, {"quantity": "the energy of the whole removal from this site by that reagent, in eV", "methods_and_checks": ["A model of a step in thermal atomic layer etching. Materials and reagents are varied systematically, so this pair needn't be a known or workable etch. Each value is the energy of its equation's right side less the left, so a large positive one is a very unfavourable step. What isn't in square brackets is a gas. Each gas is the one written molecule, though some would condense or form dimers, as those of Al and Ga do strongly. Plane-wave PAW DFT, with no zero-point terms. Learned potentials proposed the structures, r²SCAN+rVV10 converged them, and any other method is a single point on those. RPBE has no dispersion term, so can put a state that dispersion binds, as it does a large adsorbed molecule, far too high. This sort missed our check against the temperatures at which chlorosilanes and TiCl₄ begin to etch fluoride powders, which tests only an order. Over 17 cases, the energy of an atom's whole removal from one flat face in r²SCAN+rVV10 put 28 of 38 like pairs (74%) in the measured order, where the mark was 75% and chance gives 50%. Those cases rest on seven slabs, and no other ligand or sort of surface was tested. With two or more ligands on the atom, one search alone can miss a far lower form. "], "members": [{"member": "BaF₂", "note": "[surface] + SiH₄ → [vacancy] + BaHF + SiH₃F.", "r²SCAN+rVV10": 7.22, "HSE06-D3(BJ)": 7.09, "rev-vdW-DF2": 6.75, "RPBE": 5.6, "ωB97M-V": 7.36}, {"member": "CaF₂", "note": "[surface] + SiH₄ → [vacancy] + CaHF + SiH₃F.", "r²SCAN+rVV10": 7.68, "HSE06-D3(BJ)": 7.55, "rev-vdW-DF2": 7.05, "RPBE": 5.93, "ωB97M-V": 7.66}, {"member": "CdF₂", "note": "[surface] + SiH₄ → [vacancy] + CdHF + SiH₃F.", "r²SCAN+rVV10": 3.59, "HSE06-D3(BJ)": 3.03, "rev-vdW-DF2": 2.61, "RPBE": 1.37, "ωB97M-V": 3.51}, {"member": "PbF₂", "note": "[surface] + SiH₄ → [vacancy] + PbHF + SiH₃F. With a first anionic ligand this site rebuilds locally, which in three cases gained only 0.1 to 0.2 eV in r²SCAN+rVV10. The other methods probably differ mostly over that, and not over the exchange. The vacancy rebuilds likewise. The whole face can rebuild to a lower form. Its own record lists a doubt.", "r²SCAN+rVV10": 2.94, "HSE06-D3(BJ)": 3.25, "rev-vdW-DF2": 3.47, "RPBE": 3.15, "ωB97M-V": 2.9}, {"member": "SrF₂", "note": "[surface] + SiH₄ → [vacancy] + SrHF + SiH₃F.", "r²SCAN+rVV10": 7.91, "HSE06-D3(BJ)": 7.75, "rev-vdW-DF2": 7.33, "RPBE": 6.22, "ωB97M-V": 7.9}], "agreement": {"margin": 0.03, "all methods but RPBE": {"on_each_member's_sign": {"agree": 5, "disagree": 0}, "on_each_pair's_order": {"agree": 9, "disagree": 1}}, "all methods": {"on_each_member's_sign": {"agree": 5, "disagree": 0}, "on_each_pair's_order": {"agree": 9, "disagree": 1}}, "HSE06-D3(BJ) against r²SCAN+rVV10": {"on_each_member's_sign": {"agree": 5, "disagree": 0}, "on_each_pair's_order": {"agree": 9, "disagree": 1}, "mean_difference": -0.134, "mean_absolute_difference_as_percent_of_the_mean_size": 4.4, "mean_absolute_difference_in_changes_between_members_as_percent_of_their_mean_size": 12.6}, "rev-vdW-DF2 against r²SCAN+rVV10": {"on_each_member's_sign": {"agree": 5, "disagree": 0}, "on_each_pair's_order": {"agree": 9, "disagree": 1}, "mean_difference": -0.426, "mean_absolute_difference_as_percent_of_the_mean_size": 10.9, "mean_absolute_difference_in_changes_between_members_as_percent_of_their_mean_size": 22.7}, "ωB97M-V against r²SCAN+rVV10": {"on_each_member's_sign": {"agree": 5, "disagree": 0}, "on_each_pair's_order": {"agree": 10, "disagree": 0}, "mean_difference": -0.002, "mean_absolute_difference_as_percent_of_the_mean_size": 1.0, "mean_absolute_difference_in_changes_between_members_as_percent_of_their_mean_size": 3.3}, "RPBE against r²SCAN+rVV10": {"on_each_member's_sign": {"agree": 5, "disagree": 0}, "on_each_pair's_order": {"agree": 9, "disagree": 1}, "mean_difference": -1.41, "mean_absolute_difference_as_percent_of_the_mean_size": 25.5, "mean_absolute_difference_in_changes_between_members_as_percent_of_their_mean_size": 35.6}}}]}